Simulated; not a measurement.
{"formula": "RhPt", "space_group": "R-3m", "property": "relaxed structure and formation energy", "method": {"name": "r²SCAN", "program": "dft", "known_error": "On alloys and other crystals with few anions or none in our tests, it missed measured formation enthalpies by 0.05 eV per atom and volumes by 1.5% on average. Its competing phases and elements may have used any of our builds. Put on one zero, their energies agreed within 0.13 meV per atom in nine of ten, but about one magnetic run in fifty ended in another state."}, "notes": ["A learned potential took the relaxation's first steps, and DFT finished it. No distortion of lower symmetry was looked for, except any that an order of spins or orbitals brings, so the crystal may be unstable against one.", "The values with spin–orbit coupling rest on a further run, with no atom moved. All the others leave it out.", "The hull is built from a list of measured and predicted phases of these elements, in the same method. Most of those were relaxed by a learned potential and then loosely by DFT, which in a few left the potential's cell as it was.", "In our tests the cohesive energies of 22 transition metals missed by 0.4 eV per atom on average, and a compound carries its elements' errors in proportion.", "The states at the Fermi level are averaged over about 0.1 eV.", "The formation energy is relative to fcc Rh and fcc Pt.", "The relaxed crystal is itself among the listed phases, one from the Materials Project."], "values": {"formation_energy_eV_per_atom": -0.003, "energy_above_hull_meV_per_atom": 26, "cohesive_energy_eV_per_atom": 5.56, "band_gap_eV": 0.0, "states_at_fermi_level_per_eV_per_atom": 1.64, "unenhanced_sommerfeld_coefficient_mJ_per_K2_per_mol_of_atoms": 3.87, "density_g_per_cm3": 17.05, "volume_Å3_per_atom": 14.51, "magnetic_order": "none", "formation_energy_with_spin_orbit_eV_per_atom": -0.013, "band_gap_with_spin_orbit_eV": 0.0, "states_at_fermi_level_with_spin_orbit_per_eV_per_atom": 1.51, "dimensions_of_bonding": 3, "is_polar": false, "nearest_neighbours_Å": {"Rh–Pt": 2.73}, "neighbours": {"Rh": "6 Pt at 2.73 Å and 6 Rh at 2.74 Å [cuboctahedron]", "Pt": "6 Rh at 2.73 Å and 6 Pt at 2.74 Å [cuboctahedron]"}, "lowest_mixture_of_other_formulas": [{"formula": "RhPt2", "space_group": "Immm", "share_of_atoms": 0.577, "formation_energy_eV_per_atom": -0.028, "structure_is_from": "Alexandria"}, {"formula": "Rh8Pt3", "space_group": "C2/m", "share_of_atoms": 0.423, "formation_energy_eV_per_atom": -0.024, "structure_is_by_analogy": true}], "energy_above_that_mixture_meV_per_atom": 23}, "structure": {"cell": {"a": 2.743, "c": 13.37}, "sites": [["Rh", "3a", 0, 0, 0], ["Pt", "3b", 0, 0, 0.5]], "relaxed_in": "r²SCAN", "before_relaxation": {"source": "a calculated one from the Materials Project", "space_group": "R-3m", "cell": {"a": 2.741, "c": 13.429}, "sites": [["Rh", "3a", 0, 0, 0], ["Pt", "3b", 0, 0, 0.5]]}}, "notes_on_the_results": {"notes": ["The crystal lies 26 meV per atom above another structure of this formula, one from Alexandria in space group I4_1/amd. That structure has a formation energy of −0.029 eV per atom and 14.5 Å³ per atom, and is listed with 4 atoms in its primitive cell. On its own mesh of k-points, that structure's gap is zero in r²SCAN.", "No lower state came from starting with parallel or opposed spins. The first, coarse run had moments, which died in the relaxation."]}, "run_times": {"relaxation_and_ground_state": ["r²SCAN single point, 9 runs: from 7 s (2 atoms, 320 k-points, spin-polarised) to 20 s (4 atoms, 1,568 k-points, spin-polarised, light settings) on 4 vCPUs (AMD EPYC), summing to 1.7 min.", "r²SCAN single point, 5 runs (4 atoms, spin-polarised, light settings): from 7 s (1,458 k-points) to 13 s (1,568 k-points) on 16 vCPUs (AMD EPYC), summing to 46 s.", "r²SCAN relaxation, 3 runs (2 atoms): from 17 s to 50 s (both of those: 2,916 k-points, spin-polarised, 6 steps) on 4 vCPUs, summing to 94 s.", "r²SCAN single point with band energies (2 atoms, 1,372 k-points, bands at 663 k-points): 5 s on 4 vCPUs (Intel Xeon 6975P-C).", "r²SCAN single point with density of states (2 atoms, 5,324 k-points): 9 s on 4 vCPUs (Intel Xeon 6975P-C).", "r²SCAN+SOC single point with density of states (2 atoms, 5,324 k-points): 40 s on 4 vCPUs (Intel Xeon 6975P-C).", "Together these used 29 vCPU-minutes."]}}